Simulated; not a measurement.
{"formula": "TiNi3", "space_group": "P6_3/mmc", "property": "relaxed structure and ground state", "method": {"name": "optB86b-vdW", "program": "VASP 6.6.1", "in_general": "The crystal is relaxed with density functional theory in VASP, a plane-wave PAW code, using optB86b-vdW, a nonlocal van der Waals functional, with spin. DFT starts from a learned potential's guess (PET-MAD or PET-OMat) where that lies near the starting structure, and from the starting structure too where the guess goes far. A few collinear magnetic orders are tried wherever a moment survives, and the relaxation keeps the starting symmetry unless such an order lowers it. All this is at 0 K, for perfectly ordered crystals, without zero-point energy, spin–orbit coupling or a Hubbard U. VASP gives the energies, forces and stresses, and our own optimiser moves the atoms and the cell, with the stress corrected for the finite cutoff."}, "structure": {"cell": {"a": 5.066, "c": 8.266}, "sites": [["Ti", "2a", 0, 0, 0], ["Ti", "2c", "1/3", "2/3", 0.25], ["Ni", "6g", 0.5, 0, 0], ["Ni", "6h", 0.8283, 0.6566, 0.25]], "relaxed_in": "optB86b-vdW", "starting_structure": "a measured one from the Crystallography Open Database", "before_relaxation": {"space_group": "P6_3/mmc", "cell": {"a": 5.096, "c": 8.304}, "sites": [["Ti", "2a", 0, 0, 0], ["Ti", "2c", "1/3", "2/3", 0.25], ["Ni", "6g", 0.5, 0, 0], ["Ni", "6h", 0.8334, 0.6668, 0.25]]}}, "values": {"volume_Å3_per_atom": 11.48, "density_g_per_cm3": 8.1, "formation_energy_eV_per_atom": -0.51, "band_gap_eV": 0.0, "magnetic_order": "none"}, "measured": ["Measured at an unlisted temperature: a = 5.096 Å and c = 8.304 Å (Zeitschrift für Kristallographie 101, 78, 1939; COD 1010452). Cells that old were often given in kX units, and so may be 0.2% too short. The relaxed volume is 1.6% smaller. In the measured cell, the relaxed fractional coordinates put every atom within 0.05 Å of its measured place."], "notes_on_the_results": {"notes": ["Relaxed TiNi₃: space group P6_3/mmc, 16 atoms in the primitive cell, 11.48 Å³ per atom, 8.10 g/cm³", "Neighbours: Ti1 has 12 Ni (6 at 2.53 and 6 at 2.56 Å) [cuboctahedron]. Ti2 has 12 Ni at 2.53 Å [anticuboctahedron]. Ni1 has 8 Ni (4 at 2.52 and 4 at 2.53 Å) and 4 Ti at 2.53 Å [cuboctahedron]. Ni2 has 8 Ni (2 at 2.46, 4 at 2.52 and 2 at 2.61 Å) and 4 Ti (2 at 2.53 and 2 at 2.56 Å) [anticuboctahedron]. The shortest Ti–Ti distance is 3.58 Å.", "Formation energy: −0.510 eV per atom, from ω-Ti (space group P6/mmm; optB86b-vdW puts this form 11 meV per atom lower than hcp Ti) and ferromagnetic fcc Ni (space group Fm-3m).", "Magnetism: no moments. No lower state came from starting with parallel spins.", "Band gap (optB86b-vdW): none, as the valence and conduction bands overlap, by at least 0.63 eV. The density of states at the Fermi level, averaged over about 0.1 eV, is 0.20 per eV per atom."]}, "run_times": {"this_calculation": ["VASP, optB86b-vdW single point, 5 runs (16 atoms): from 2.2 min (196 k-points, light settings) to 7.2 min (196 k-points, spin-polarised, light settings) on 32 vCPUs, summing to 21 min.", "The learned potential PET-OMat, finite-difference Hessian to precondition DFT's relaxation (16 atoms): 12 s on 4 vCPUs (Intel Xeon).", "VASP, optB86b-vdW relaxation (16 atoms, 144 k-points, 5 steps): 14 min on 32 vCPUs (AMD EPYC).", "VASP, optB86b-vdW single point with band energies (16 atoms, 320 k-points, bands at 309 k-points): 33 min on 32 vCPUs (AMD EPYC).", "Together these used 36 vCPU-hours."]}}